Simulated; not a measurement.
{"formula": "Cs3Ca2PbF9", "space_group": "P-3m1", "property": "orbital make-up of the electronic states", "method": {"name": "r²SCAN, with Löwdin's projections of the states", "program": "our DFT code", "known_error": "In our tests on 61 crystals, our DFT code and VASP agreed within 0.05 eV on a centre and 1 point on a share nine times in ten, but another choice of orbitals often changes a share by 10 to 60% of itself, and typically moves a centre by 0.1 eV, or by 0.3 for an early metal's d and 0.7 for a metal's p."}, "notes": ["Our DFT code projects the states on free atoms' orbitals, made orthogonal by Löwdin's method, and our own script averages over energy, so counts and shares are approximate.", "A shell's centre is the mean energy of the middle 80% of its filled states, over all its element's atoms, and its marks are the means around their 10% and 90% points. Its count includes its share of the bonds, so a formally empty shell has one too.", "What a shell has below the lowest energy that is counted, as in the 2s bands of N, O and F, is left out, so its count can be short.", "Energies are from the valence-band top, and states are counted down to −12 eV, or −17 for Cs 5p and Pb 6s. A shell may have gaps between its marks, so its centre is a mean and needn't be a level. Weight in a distant band can pull a mark far out, and the centre too.", "The shares of the highest filled and the lowest empty state are means over any states that are degenerate with them. Those within 0.3 eV can differ, since a flatter band nearby can outweigh that state.", "The rest of the states lies in shells that aren't named, such as most elements' outer s, or in no orbital, as between the atoms. Most metals' empty p shells aren't projected on, so their neighbours' counts and shares take in part of that weight.", "The empty d shell of Ca is projected on for the shares, and not for the counts.", "The empty d shell of Cs isn't projected on, so the other atoms' shares take in part of that weight.", "The d shell of Ca is wide enough to take in part of the neighbours' states, so its weight in the filled states can be too high.", "These states are calculated without spin–orbit coupling, which would split Cs 5p and Pb 6p.", "The remaining notes are on the crystal's structure and ground state.", "Without spin–orbit coupling, the gap in r²SCAN of a halide of Tl or Pb is typically about 10% too narrow.", "With spin–orbit coupling a gap in r²SCAN is usually too narrow, so it needn't be nearer the real one than the gap without."], "structure": {"cell": {"a": 6.526, "c": 8.014}, "sites": [["Cs", "1a", 0, 0, 0], ["Cs", "2d", "1/3", "2/3", 0.334], ["Ca", "2d", "1/3", "2/3", 0.8445], ["Pb", "1b", 0, 0, 0.5], ["F", "3e", 0.5, 0, 0], ["F", "6i", 0.1738, 0.8262, 0.6781]], "relaxed_in": "r²SCAN", "starting_structure": "a calculated one from the Alexandria database"}, "values": {"filled_shells": {"Cs 5p": {"electrons_per_atom": 5.9, "centre_eV": -6.16, "lower_mark_eV": -6.4, "upper_mark_eV": -5.4}, "Pb 6s": {"electrons_per_atom": 1.9, "centre_eV": -4.25, "lower_mark_eV": -6.6, "upper_mark_eV": 0.0}, "Pb 6p": {"electrons_per_atom": 0.7, "centre_eV": -3.37, "lower_mark_eV": -5.6, "upper_mark_eV": -2.7}, "F 2p": {"electrons_per_atom": 5.8, "centre_eV": -2.27, "lower_mark_eV": -3.2, "upper_mark_eV": -1.8}}, "shares_within_0.3_eV_of_the_valence_band_top_percent": {"F 2p": 61, "Pb 6s": 32, "Ca 3d": 2, "the rest": 5}, "shares_within_0.3_eV_of_the_conduction_band_bottom_percent": {"Pb 6p": 61, "F 2p": 8, "Ca 3d": 3, "the rest": 27}, "shares_of_the_highest_filled_state_percent": {"F 2p": 61, "Pb 6s": 33, "Ca 3d": 3, "the rest": 2}, "shares_of_the_lowest_empty_state_percent": {"Pb 6p": 60, "F 2p": 6, "the rest": 33}}, "ground_state": {"method": "r²SCAN", "program": "our DFT code", "energy_above_hull_meV_per_atom": 5, "magnetic_order": "none"}, "notes_on_the_results": {"notes": ["The highest energy at which Cs 5p holds most of the states is −5.81 eV, and the next band begins 2.35 eV above that."]}, "run_times": {"this_property": ["Our DFT code, r²SCAN single point with density of states, 2 runs (15 atoms, 75 k-points, 700-point k-mesh for the density of states): 10 to 11 s each on 16 vCPUs (AMD EPYC).", "Of these, the runs added for the analysis of the shells (methods run: r²SCAN) used 2.9 vCPU-minutes.", "Of these, the runs added for the analysis of the band edges (methods run: r²SCAN) used 2.7 vCPU-minutes.", "A calculation may also rest on runs that weren't added for it."]}}